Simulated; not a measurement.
{"material": "amorphous Al₉₅La₅ oxide", "nominal_atomic_percent": {"Al": 38.0, "La": 2.0, "O": 60.0}, "how_its_cells_were_made": "The learned potential PET-MAD-S 1.6 cooled 6 melts of about 100 atoms (starting temperature 3100 to 3600 K) at 68 to 80 K/ps, with its pressure corrected to DFT's, to 45% of their starting temperature, and then to 300 K in a few ps. VASP, in r²SCAN+rVV10 without spin, then relaxed each glass's atoms and volume at 0 K. Springs kept the hot anions from pairing. So fast a quench leaves more disorder than a real glass has, and the composition may really crystallise or unmix.", "cell": "Number 4 of 6. One cell's values scatter about the glass's.", "atoms_in_the_cell": {"Al": 38, "La": 2, "O": 60}, "structure": {"method": "A learned potential's quench, last relaxed in r²SCAN+rVV10 by our DFT code.", "cubic_cell_side_angstrom": 10.411, "positions_angstrom": {"Al": [[0.71, 2.22, 5.28], [3.75, 5.56, 4.61], [0.2, 7.73, 1.25], [9.26, 5.43, 0.19], [2.48, 3.04, 3.09], [2.6, 8.24, 10.39], [5.93, 6.13, 0.91], [6.09, 9.32, 10.09], [6.01, 6.75, 6.64], [3.93, 0.67, 2.64], [10.31, 9.57, 4.17], [1.65, 0.45, 8.68], [9.38, 2.14, 0.02], [4.97, 9.23, 5.07], [6.16, 1.29, 1.17], [9.75, 4.16, 7.65], [9.35, 1.46, 7.69], [1.46, 6.8, 5.32], [5.01, 8.38, 2.13], [0.64, 8.99, 6.85], [6.29, 1.0, 6.41], [7.7, 8.6, 4.37], [4.59, 1.22, 8.95], [7.97, 9.25, 6.93], [3.75, 1.69, 5.66], [3.89, 8.86, 7.81], [8.04, 3.87, 2.0], [2.41, 8.44, 3.29], [1.19, 0.77, 0.93], [4.33, 5.89, 8.9], [8.82, 9.39, 9.41], [0.39, 4.77, 2.8], [9.26, 6.82, 7.42], [2.34, 4.15, 7.1], [8.74, 10.06, 1.59], [5.41, 3.07, 3.8], [9.14, 5.54, 4.64], [6.41, 5.89, 3.72]], "La": [[6.52, 3.68, 9.14], [2.34, 3.61, 10.17]], "O": [[1.0, 4.27, 8.2], [9.11, 4.31, 3.34], [9.16, 5.72, 8.87], [7.51, 5.27, 0.8], [7.58, 2.45, 1.0], [9.18, 8.97, 5.5], [10.0, 6.14, 1.63], [9.65, 3.79, 0.78], [1.32, 8.68, 5.04], [2.97, 1.61, 8.64], [2.23, 9.32, 7.73], [9.29, 8.72, 0.55], [4.73, 8.02, 6.47], [0.4, 0.76, 4.47], [7.23, 10.32, 0.72], [2.35, 2.6, 6.22], [3.75, 9.57, 3.71], [8.68, 9.48, 3.19], [1.24, 7.23, 10.39], [2.87, 6.95, 4.07], [3.26, 1.66, 4.0], [7.6, 7.44, 6.74], [3.6, 4.43, 8.28], [1.85, 9.92, 10.28], [5.45, 5.81, 5.2], [7.21, 9.13, 8.74], [0.81, 1.84, 9.94], [3.93, 4.06, 3.72], [4.43, 0.16, 6.25], [0.8, 8.82, 2.57], [9.06, 0.69, 9.36], [0.34, 6.03, 4.18], [4.91, 10.14, 1.39], [8.82, 3.01, 8.71], [9.96, 2.73, 6.51], [1.88, 4.3, 1.9], [6.64, 4.19, 3.2], [3.27, 8.13, 1.64], [5.94, 7.85, 0.59], [5.5, 2.31, 5.38], [5.86, 5.82, 8.07], [9.06, 5.26, 6.38], [5.8, 1.86, 7.88], [3.68, 7.52, 9.07], [2.57, 5.44, 5.93], [6.0, 8.54, 3.67], [5.15, 2.09, 10.36], [1.03, 3.41, 4.0], [5.32, 6.45, 2.5], [4.74, 9.88, 9.03], [0.53, 7.12, 6.8], [7.99, 0.71, 6.91], [7.9, 6.73, 4.13], [4.82, 5.17, 0.01], [9.51, 8.63, 7.99], [5.45, 1.72, 2.71], [6.66, 9.69, 5.63], [0.38, 0.39, 7.41], [9.91, 0.94, 1.46], [2.54, 1.59, 1.74]]}}, "density": {"method": "The volume that VASP's r²SCAN+rVV10 gave after the learned potential's quench.", "known_error": "It was 4% from the measured density (root mean square) in 45 oxide glasses and dense films.", "g_per_cm3": 3.33}, "thermal_conductivity": {"method": "Calculated by the harmonic theory of Allen and Feldman, in r²SCAN+rVV10 without spin, by our plane-wave PAW DFT code. That relaxed the cell's atoms again at its volume, to 0.003 eV/Å, and found its force constants by perturbation theory, at 500 eV and Γ. They were interpolated to 4×4×4 wavevectors, with the long-ranged forces of the Born charges. A mode's diffusivity sums its couplings to the others by the heat flux, and we gave that sum's delta function a Gaussian's standard deviation of 1.5 meV, which is four spacings of the lower half of the modes. The modes have Bose–Einstein statistics, and the structure is frozen at every temperature. Anharmonicity, the long free paths of sound waves, any electrons' heat and a film's interfaces are left out.", "known_error": "It usually reads low, and it failed its check on films. For about 55 bulk oxide glasses at room temperature, it gave a median 0.8 of the measured value, and 0.65 to 1.1 for eight in ten. About a quarter of those were measured as diffusivities, which we multiplied by our own heat capacities. For 19 oxide and nitride films the median was 0.8 too, but that range was 0.5 to 1.6, and it predicted the changes between one laboratory's films no better than assuming none. In–Zn and In–Ga–Zn oxides read 0.45 to 0.75, and no oxide of Hf or Zr could be checked. Other temperatures are nearly unchecked, and the cold values can be much lower still, as Si₃N₄'s was at 100 K.", "at_300_k_w_per_m_k": 1.41, "along_x_y_and_z_at_300_k_w_per_m_k": [1.45, 1.35, 1.42], "by_temperature_w_per_m_k": {"100 K": 0.531, "150 K": 0.845, "200 K": 1.09, "250 K": 1.27, "300 K": 1.41, "400 K": 1.58, "500 K": 1.68, "600 K": 1.74}}, "dielectric_response": {"method": "Perturbation theory in r²SCAN+rVV10 by our DFT code, on a shifted 2×2×2 mesh, with the ions' part from the harmonic modes at Γ. One soft mode can dominate that part in a cell.", "known_error": "These weren't themselves checked against measurements. In 356 oxide cells both constants were a median 2% above those of a method in VASP, whose static constant erred by about 25% against measured oxides. That one was 1.6 to 1.8 times too high for five of nine films with much La or Zr, and only 0.4 to 0.6 of the four highest measured constants, those of Nb₂O₅, SrTa₂O₆, LaLuO₃ and a bismuth borate.", "electronic_dielectric_constant": 2.85, "static_dielectric_constant": 9.34, "mean_born_charges_e": {"Al": 2.74, "La": 3.86, "O": -1.87}}, "run_times": ["r²SCAN+rVV10 relaxation, perturbation theory with a field and Allen–Feldman sums in our DFT code (100 atoms): 321 s on 16 vCPUs (AMD EPYC)."]}